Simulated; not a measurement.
{"formula": "CeH2CP2O6", "space_group": "C2/m", "property": "lattice thermal conductivity", "of": {"temperature_K": 600}, "method": {"name": "the phonons' Boltzmann equation with three-phonon, four-phonon and isotope scattering, and wave-like tunnelling between branches, on forces from r²SCAN+U", "program": "The DFT code, and phono3py 4.13, with our own scripts for the force constants, the four-phonon rates and the isotopes' scattering", "known_error": "In our test of r²SCAN near 300 K on 44 crystals that are bonded in three dimensions, it lay typically 13% above single crystals' measured values and 50% above polycrystals', and one in ten was off by a factor of 2. None of those was a metal or a magnet, or held hydrogen. Our first tests had four-phonon rates from the quartic constants alone. With this record's method, on r²SCAN's or r²SCAN+rVV10's forces from the DFT code, 68 crystals' conductivities near 300 K lay a median of 12% above their measured values, and missed them by a factor of 1.3 on average. Most of those have no molecular ion."}, "notes": ["The crystal is taken as perfectly ordered, and any mixing of its elements on one kind of site, as in a solid solution, would usually lower the conductivity, and greatly if their masses differ widely.", "The conductivity is a mean over directions, for the perfect lattice as it is at 0 K, whether or not that survives to this temperature.", "The force constants were fitted to the forces in 70 randomly displaced supercells, with Born charges found by perturbation theory with r²SCAN+U.", "The strongest bonds set the cubic forces' share, which says little of a loosely held atom.", "The carriers' medians are weighted by the heat that each mode carries, and that of the free path needn't be the product of the other two. These medians follow whichever modes still carry the heat, so more scattering can raise them.", "Branches are counted from the lowest at each wavevector.", "The phonons' mesh has 270 wavevectors, and a listed mode's share of the heat is that of all its equivalent wavevectors together. The modes nearest Γ also stand for the longer waves that the mesh misses, so their shares, and those of the lowest frequencies, depend on the mesh. The four-phonon rates are sampled at random, so the lifetime and share of a mode that is scattered mostly that way can be far off.", "Tunnelling between branches is in the conductivity, and is left out of the shares of the heat and of the medians.", "Hydrogen's zero-point motion is large, and its effect on the force constants is left out. In our test, r²SCAN gave LiH 1.5 times its measured conductivity, and NaH 3 times a pressed pellet's.", "An element's sites are numbered in the order in which the structure lists them.", "Wavevectors q are in the reciprocal axes of the conventional cell. After ≡ comes the shortest equivalent one.", "The remaining notes are on the crystal's structure and ground state.", "In our tests on UO₂, CeO₂ and CeF₃, the gap in r²SCAN+U was about 1 to 3 eV too narrow (against the measured gaps in Chen and Kaltsoyannis, J. Phys. Chem. C 126, 11426, 2022; Lukens et al., Chemical Science, 2023; and Itoh et al., Journal of Luminescence, 2009)."], "structure": {"cell": {"a": 8.391, "b": 13.757, "c": 5.347, "beta": 113.01}, "sites": [["Ce", "4g", 0, 0.233, 0], ["H", "4i", 0.0916, 0, 0.7566], ["H", "4i", 0.3102, 0, 0.982], ["C", "4i", 0.2244, 0, 0.7662], ["P", "8j", 0.2471, 0.3849, 0.369], ["O", "8j", 0.055, 0.362, 0.2903], ["O", "8j", 0.1449, 0.1192, 0.3266], ["O", "8j", 0.1966, 0.1925, 0.7909]], "relaxed_in": "r²SCAN+U (U = 1 eV on Ce)", "starting_structure": "a calculated one from the Materials Project"}, "values": {"conductivity_W_per_m_K": 2.4, "conductivity_by_axis_W_per_m_K": {"a": 1.9, "b": 2.6, "c": 2.4}, "principal_conductivities_W_per_m_K": [1.9, 2.6, 2.7], "isotopically_pure_conductivity_W_per_m_K": 2.4, "conductivity_in_100_nm_grains_W_per_m_K": 2.0, "conductivity_by_axis_within_one_100_nm_grain_W_per_m_K": {"a": 1.7, "b": 2.1, "c": 2.0}, "frequency_below_which_heat_is_carried_in_100_nm_grains_cm-1": {"50%": 61, "90%": 611}, "percent_of_heat_by_the_lowest_three_branches_in_100_nm_grains": 67, "lattice_thermal_diffusivity_mm2_per_s": 0.85, "isochoric_heat_capacity_MJ_per_m3_K": 2.77, "heat_carriers": {"median_free_path_nm": 14, "median_speed_km_per_s": 2.8, "median_lifetime_ps": 5.1, "percent_of_heat_capacity_that_carries_half_the_heat": 0.75}, "frequency_below_which_heat_is_carried_cm-1": {"50%": 56, "90%": 480}, "percent_of_heat_by_frequency_cm-1": {"0 to 200": 85, "200 to 400": 4, "400 to 600": 3, "600 to 800": 1, "800 to 1000": 1, "1000 to 1200": 6}, "percent_of_heat_by_branch": {"1": 24, "2": 25, "3": 24, "4": 3, "5": 2, "6": 1, "7 to 72": 20}, "modes_that_carry_the_most_heat": [{"branch": 3, "at": "q = (0, 1/3, 0)", "equivalent_wavevectors": 2, "frequency_cm-1": 50, "speed_km_per_s": 5.9, "lifetime_ps": 14, "percent_of_heat": 5.4}, {"branch": 3, "at": "q = (0, 0, 1/9)", "equivalent_wavevectors": 2, "frequency_cm-1": 36, "speed_km_per_s": 4.7, "lifetime_ps": 15, "percent_of_heat": 3.0}, {"branch": 3, "at": "q = (0, 1/3, 1/9)", "equivalent_wavevectors": 4, "frequency_cm-1": 58, "speed_km_per_s": 4.9, "lifetime_ps": 7.0, "percent_of_heat": 2.9}, {"branch": 2, "at": "q = (0, 1/3, 1/9)", "equivalent_wavevectors": 4, "frequency_cm-1": 34, "speed_km_per_s": 3.0, "lifetime_ps": 17, "percent_of_heat": 2.7}, {"branch": 3, "at": "q = (1/5, 1/3, −1/9)", "equivalent_wavevectors": 4, "frequency_cm-1": 56, "speed_km_per_s": 4.5, "lifetime_ps": 6.2, "percent_of_heat": 2.2}, {"branch": 1, "at": "q = (0, 0, 1/9)", "equivalent_wavevectors": 2, "frequency_cm-1": 21, "speed_km_per_s": 3.0, "lifetime_ps": 27, "percent_of_heat": 2.1}, {"branch": 2, "at": "q = (0, 1/3, 0)", "equivalent_wavevectors": 2, "frequency_cm-1": 25, "speed_km_per_s": 3.0, "lifetime_ps": 21, "percent_of_heat": 2.0}, {"branch": 1, "at": "q = (1/5, 0, 0)", "equivalent_wavevectors": 2, "frequency_cm-1": 24, "speed_km_per_s": 2.9, "lifetime_ps": 22, "percent_of_heat": 1.9}], "heat_capacity_weighted_anharmonic_linewidth_percent_of_frequency": 3.3, "cubic_forces_at_classical_thermal_displacements_percent_of_harmonic": 20, "four_phonon_percent_of_heat_carrying_phonons_scattering": 16, "tunnelling_percent_of_conductivity": 18}, "ground_state": {"method": "r²SCAN+U", "program": "dft", "energy_above_hull_meV_per_atom": 124, "magnetic_order": "none"}, "notes_on_the_results": {"notes": ["The isotopes' scattering is by Tamura's formula, with each atom's density of modes from our own sum over 13,888 wavevectors, in place of phono3py's widths.", "The four-phonon rates are our own sum of the golden rule. Beside the quartic constants, their amplitude has the cubic ones in second order, which cancel much of the quartic term where stiff bonds swing.", "Resonances, which the three-phonon rates already count, are subtracted from the four-phonon ones, and a rate that then falls below zero is set to zero.", "The direction of the lowest principal value lies 12° from a.", "The conductivity along b may not be converged, since the mesh of phonons has no more wavevectors along b than the coarser one that checks it.", "The conductivity would be 17% higher without four-phonon scattering, and unchanged in the relaxation-time approximation.", "Our own correction for the longest sound waves, which phono3py's mesh samples poorly, gives 13% of the conductivity.", "The grains' walls are taken to scatter every phonon. The conductivity in grains includes 0.43 W/(m K) of tunnelling, which was calculated again with the walls' scattering added to the modes' widths. The values by axis within one grain include tunnelling.", "Tunnelling isn't calculated again for the mean values without four-phonon scattering and with one isotope of each element, but is held at 0.43 W/(m K).", "By the fitted force constants, the lowest optical mode at Γ is 88 cm⁻¹, with 43% of its kinetic energy on O (24% on O1 and 11% on O3), 30% on Ce and 23% on P; and the lowest mode of the waves that double the cell, at the zone-boundary point q = (1, 0, 0) ≡ (0, 1, 0), is 35 cm⁻¹, moving the atoms mostly along a, with 56% of its kinetic energy on Ce, 32% on O (12% on O2 and 10% on O3) and 12% on P. Under 40 cm⁻¹ the fit can be off by tens of cm⁻¹, and can hide a weak instability. A mode can be low because its atoms are heavy, so these shares needn't show which atom is held most loosely.", "A separate calculation of its harmonic spectrum, by frozen waves, found no imaginary mode at its own wavevectors."]}, "run_times": {"this_property": ["Drawing of randomly displaced supercells: 2 s on 4 vCPUs (Intel Xeon).", "r²SCAN+U single point, 74 runs: from 24 s (72 atoms, 6 k-points) to 3.0 min (120 atoms, 9 k-points) on 16 vCPUs (AMD EPYC), summing to 98 min.", "r²SCAN+U DFPT permittivity and Born charges with their ground state (24 atoms, 63 k-points, 128-point k-mesh for the field's response in a reduced basis): 4.3 min on 16 vCPUs (AMD EPYC).", "phono3py and our own script, phonon Boltzmann transport with three-phonon scattering and randomly sampled four-phonon processes, after a fit of force constants to given forces (24 atoms, 270 three-phonon q-points): 30 min on 16 vCPUs (AMD EPYC).", "Together these used 36 vCPU-hours."]}}